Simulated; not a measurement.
{"film": "amorphous In–Ga–Zn oxide (In:Ga:Zn = 1:1:4)", "defect": "an oxygen vacancy", "method": "Plane-wave PAW DFT in VASP 6.6.1, with the potentials In_d, Ga_d_GW, Zn, O and H, at 450 eV, in a periodic amorphous cell of about 72 metal atoms, made self-consistent at the one k-point (¼, ¼, ¼). Each run begins with a rough one in PBEsol, which in a charged cell gives a BRMIX warning, as it starts from neutral atoms. Every run is a single point at a structure that r²SCAN relaxed in our DFT code, in a cell that a learned potential had quenched. A defect's structure is a minimum from a search about one site. It needn't be the lowest there, nor its charge the stable one. The cell has one defect for about 100 O, and a uniform background cancels any charge. Its O are matched to the perfect film's by the least movement, which also names any vacant site, and a distance from the defect is from the nearest of that site and its H. r²SCAN and LAK are meta-GGAs, and HSE06 is a screened hybrid. A quadrupole coupling, as NMR sees it, is C_Q = eQV_zz/h, where V_zz is the largest principal value in size of the electric field gradient at the nucleus, with the atoms at rest and no spin. η is that tensor's asymmetry, from 0 to 1, and near 1 the sign of C_Q means little. Q is 2.85783 for ²H, −25.58 for ¹⁷O, 772 for ¹¹⁵In, 107 for ⁷¹Ga and 122 for ⁶⁷Zn, in mb (Pyykkö, Mol. Phys. 116, 1328, 2018), the last good to 8%. The cores are frozen, so their polarisation is left out. The atoms described are any H, any hydroxyl's O, the nearest metal to any H on metal and, where electrons are trapped, the nearby metal or pair of metals whose spheres gain most s electrons in r²SCAN. Beside an H, those must also match the metals that hold the electrons in our DFT code. If that leaves no O or no metal, the most changed one is added, which is that within 4 Å whose 1s level the defect moves most, up or down. In, Ga and Zn count as bonded to O within 2.65, 2.35 and 2.5 Å, and to H within 2.45, 2.2 and 2.25, and H to O within 1.3.", "film's_making": "The film is modelled by 6 cubic, periodic and stoichiometric cells of 156 atoms, with no surface and no hydrogen of their own. A learned potential cooled each from a melt, at 10 K/ps from 1,900 to 700 K, at no pressure. 2 more of this film's cells were dropped for beginning to crystallise. r²SCAN relaxed the cells to zero pressure, though a cube keeps a shear stress of about 1 GPa, and aged them: it put a vacancy (neutral, and +2) or a proton at each O, or a hydride beside each metal atom, relaxed, undid that and relaxed again, and kept any form that was over 0.04 eV lower with no O–O or metal–metal bond. A wider search can still find lower ones. A sputtered or ALD film isn't made so, and its structure may differ.", "known_errors": "Against PySCF's r²SCAN with all electrons in 11 small molecules, the gradients at In, Ga and Zn were on average 10 to 12% too small with the usual potentials, and 2 to 4% with semicore ones, which free the next s and p shells. With either they were about 4% too small at O, and 3% too large at H. In four cells of amorphous InGaZnO₄, semicore potentials raised In's by 10%, Ga's by 9% and Zn's by 4%. No value here is corrected for that. In five defects' cells with the usual potentials, a cutoff of 600 eV or four k-points moved an element's in r²SCAN by under 1% on average. No larger cell was tried, and no second code has repeated a film.", "lab_check": "Against seven measured couplings of Zn, Ga and O in crystalline oxides and hydroxides, r²SCAN's median miss was 20%, which misses our bar of 15%, LAK's 20% and HSE06's 18%. r²SCAN's were 20 to 26% too small at three Ga, 43% at the one Zn, and up to 17% too large at three O. With semicore potentials, which we tried afterwards, its median miss was 18%. We found none at In or H, or in a film.", "series": "Quadrupole couplings: oxygen vacancies in amorphous In–Ga–Zn oxide (In:Ga:Zn = 1:1:4)", "cell": {"name": "cell 6, site 108", "atoms_with_no_defect": "In12 Ga12 Zn48 O84", "side_Å": 12.51, "film's_density_g/cm³": 5.7}, "charge": "+2", "metals_about_the_vacant_site_in_the_perfect_film": "InZn2", "atoms_within_4_Å_of_the_defect_or_described_below,_by_their_numbers_in_this_cell,_xyz_in_Å": "the vacant site: 0.00 0.00 0.00; Zn 70: -1.51 0.13 1.20; O 91: -0.54 2.00 0.77; Zn 45: 0.81 -2.07 0.14; Zn 29: 1.18 2.33 -0.03; O 135: -0.31 -0.62 2.63; O 111: 2.20 -1.23 1.12; O 101: 1.65 1.55 -1.75; In 1: 1.62 0.23 2.56; O 151: 1.92 -1.86 -1.44; O 79: -2.42 -1.68 0.98; O 82: -3.01 1.12 0.54; O 76: 2.42 1.82 1.45; In 9: -0.08 1.58 -3.00; Zn 27: -2.14 2.62 -0.34; O 127: -1.88 2.02 -2.20; O 85: 0.02 -0.41 -3.55; O 116: -0.28 -3.57 -0.12; Ga 16: 3.37 -1.58 -0.33; Zn 68: -2.22 -3.17 -0.28; Zn 28: 1.47 -1.62 -3.24; Zn 43: -0.78 2.98 2.44", "nuclei": [{"nucleus": "¹⁷O of atom 101", "is": "the most changed O within 4 Å", "neighbours_(and_how_many_O_each_metal_has)": "Ga at 1.87 Å (4 O), Zn at 1.94 Å (4 O), In at 2.13 Å (5 O)", "from_the_defect_Å": 2.86, "in_the_perfect_film": "Ga at 1.90 Å (4 O), Zn at 2.03 Å (4 O), Zn at 2.14 Å (4 O), In at 2.17 Å (4 O)", "moved_from_there_Å": 0.4, "in_the_perfect_film_in_r²SCAN": {"C_Q_MHz": 3.64, "η": 0.3}, "C_Q_MHz": {"r²SCAN": 4.08, "LAK": 3.87, "HSE06": 4.2}, "η": {"r²SCAN": 0.23, "LAK": 0.26, "HSE06": 0.2}}, {"nucleus": "⁶⁷Zn of atom 45", "is": "the most changed metal within 4 Å", "neighbours": "O at 1.87, 1.89 and 1.94 Å; nearest metal Ga at 2.65 Å", "from_the_defect_Å": 2.23, "in_the_perfect_film": "O at 1.92, 1.93, 1.96 and 2.08 Å; nearest metal Ga at 2.75 Å", "moved_from_there_Å": 0.36, "in_the_perfect_film_in_r²SCAN": {"C_Q_MHz": 20.8, "η": 0.77}, "C_Q_MHz": {"r²SCAN": 47.0, "LAK": 47.4, "HSE06": 48.3}, "η": {"r²SCAN": 0.57, "LAK": 0.56, "HSE06": 0.62}}], "other_atoms_within_4_Å": {"columns": "the atom (and its neighbours), its distance from the defect in Å, C_Q in MHz in the perfect film in r²SCAN, the same here in r²SCAN, LAK and HSE06, and η here in r²SCAN", "rows": ["Zn 70 (4 O) 1.94 22.8 44.3 45.3 44.7 0.40", "O 91 (Zn4) 2.21 2.01 1.50 1.57 1.50 0.27", "Zn 29 (4 O) 2.61 -18.6 -13.6 -13.7 -14.2 0.77", "O 135 (In2Zn2) 2.72 2.77 2.90 2.73 3.06 0.32", "O 111 (InGaZn, was InGa2Zn) 2.76 2.49 4.79 4.49 4.98 0.25", "In 1 (5 O) 3.03 -276 205 202 217 0.57", "O 151 (GaZn2) 3.04 4.39 4.62 4.25 4.82 0.30", "O 79 (InZn3) 3.11 -1.90 -1.75 -1.62 -1.79 0.58", "O 82 (GaZn2) 3.26 4.74 3.77 3.53 3.96 0.24", "O 76 (In2Zn2) 3.36 -2.42 -2.37 -2.25 -2.47 0.79", "In 9 (5 O, was 4 O) 3.39 280 267 263 283 0.40", "Zn 27 (4 O) 3.40 11.6 -15.9 -16.2 -16.6 0.92", "O 127 (InZn2) 3.53 -4.74 4.84 4.36 5.07 0.79", "O 85 (InGaZn) 3.57 5.06 4.09 3.71 4.34 0.31", "O 116 (Zn4) 3.58 1.17 -1.46 -1.43 -1.45 0.50", "Ga 16 (4 O) 3.73 14.6 15.1 15.1 15.7 0.78", "Zn 68 (4 O) 3.88 12.6 -15.2 -15.5 -15.9 0.67", "Zn 28 (4 O) 3.91 -17.3 -19.4 -19.5 -20.3 0.91", "Zn 43 (4 O) 3.93 -30.1 -13.8 -14.0 -14.3 0.84"]}, "run_times": ["r²SCAN ground state, with core levels and field gradients, in VASP, 2 runs (155 to 156 atoms): 611 to 728 s each on 16 vCPUs (Intel Xeon).", "LAK ground state, with core levels and field gradients, in VASP (155 atoms): 721 s on 16 vCPUs (AMD EPYC).", "HSE06 ground state, with core levels and field gradients, in VASP (155 atoms): 3,050 s on 16 vCPUs (AMD EPYC)."]}